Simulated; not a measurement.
{"what": "the C 1s, Hf 4f, Ti 2p and O 1s XPS lines at a defect", "defect": "C in place of O", "place": "1.5 Å from the electrode's outer plane at interface 1", "stack": "monoclinic HfO₂(001) between Ti₃AlC(001) electrodes", "series": ["XPS lines: Impurities in place of O at interface 1, in a stack of monoclinic HfO₂(001) between Ti₃AlC(001) electrodes, by the element", "XPS lines: C in place of O at the interface, for monoclinic HfO₂ between electrodes, by the electrode"], "model": "The clean cell has 276 atoms and an area of 132 Å², with sides of 11.5 and 11.6 Å. It repeats the electrode and the oxide with no vacuum, so it's a shorted capacitor with two interfaces, whose outer planes of metal are 18.8 Å apart. The electrode is 5 atomic planes of cubic antiperovskite Ti₃AlC(001), ending in its planes of Ti and Al, as a stand-in for TiAlC. It's strained by −1.7% and −3.0% in the plane, to fit the oxide, which has r²SCAN's lattice. The oxide has its exact formula, with no further oxygen for the electrode. From interface 1 to 2, its planes of 10 cations have 10, 20, 20, 20, 20, 20 and 10 O atoms before, between and after them. The learned potential PET-MAD annealed its faces from 2200 K, with springs that kept the electrode whole and the layers from mixing. r²SCAN took the lowest of 2 such stacks, tried 14 local disturbances on it (none of the last round lowered it by over 0.06 eV), and relaxed its atoms and period. It is one model, and a real interface has many structures.", "method": "XPS binding energies by ΔSCF in VASP 6.6.1, with plane waves to 420 eV and PAW potentials, in the meta-GGA r²SCAN, the meta-GGA LAK and the GGA PBEsol, each self-consistent. A binding energy is the total energy with one core electron taken from one atom, less the ground state's, with the atoms held. The valence electrons relax about the hole. The hole is spherical and has no spin, and the other core electrons are frozen, so there are no multiplets, spin–orbit splittings, satellites or widths. The structures were relaxed beforehand in our DFT code's r²SCAN. The runs have the one k-point (¼, ¼, 0), 0.2 eV of Gaussian smearing and no spin. The electron goes to the Fermi level, so the cell stays neutral. The hole's periodic images are removed by this study's own model of a Gaussian charge between grounded plates, with the oxide's calculated optical permittivity. The metal's electrons screen the hole, partly on its own atom, whose gain is counted in the bands within about 1 eV of the Fermi level. Holes are made only in the metal and within about 5.5 Å of it, since in so small a cell a further one and its images can pull the oxide's conduction band down to the Fermi level. The defect has the lowest form that a search found near its site, from starts that were built by rule or proposed by learned potentials. It's named as it was built, and its bonds show what it became. Only a few of the added and near atoms have a hole. Most near ones were picked for a bond to an added atom or for the largest change of their potential in our DFT code, so they aren't typical. The Fermi level sets its charge. Its own images are removed by that model too, with the static permittivity and a charge that is fitted to the far atoms' levels. The PAW files are Al_GW, C, Hf_sv_GW, O and Ti_sv. Where mixing didn't settle, a run went on by direct minimisation, and any error from FEXCP is that first try's.", "known_errors": "Against measurements, this study's HSE06 values (r²SCAN's at metals) were off on average by 0.32 eV (28.4%) in 55 shifts of atoms at interfaces or defects (with the right sign in 50 of the 51 of 0.3 eV or more), 0.33 eV (12.1%) in 16 shifts between layers (with the right sign in 16 of the 16 of 0.3 eV or more) and 0.42 eV (42% of a typical shift of 1 eV) in 38 lines counted from another element's or from a metal's Fermi level. Our marks are 25% with nine right signs in ten for each of the first two groups, and 0.5 eV for the third. By those, the first misses. Without GeO₂'s values, whose miss led us to change Ge's PAW file, the first group was 0.29 eV (26.6%) off, and the first misses. 49 more measured values have no calculated one. A measured peak's assignment to a bonding is itself often inferred, and some were measured on another shell, as Ga's and Ge's 3d. Of the shifts in the first two groups, O's 12 were 0.50 eV (32.1%) off. As a test of the frozen core, HSE06's shifts between gas molecules were set against all-electron ΔSCF in PySCF: C 1s was, on average over 6 shifts, 0.09 eV (2%) off, mostly too large; Hf 4f was, on average over 3 shifts, 0.29 eV (21%) too large; Ti 2p was, in one shift, 0.29 eV (7%) too large; O 1s was, on average over 15 shifts, 0.02 eV (1%) off. The oxide's binding energies include this model's interface dipole, and are probably too high: against 18 measurements, such stacks' barriers for electrons in our DFT code's HSE06 were 0.8 eV off on average (25%) with oxidised interfaces and 1.3 eV (42%) with stoichiometric ones, mostly too low. In r²SCAN, in two stacks on Ru, a 4 × 4 mesh of k-points lowered the metal's line by 0.12 to 0.13 eV, which can be most of a metal atom's shift, and six of the oxide's by up to 0.06 eV (6% of a shift of 1 eV). In four stacks, twice the area moved eight of the oxide's lines by −0.07 to +0.12 eV. It raised most those whose hole draws part of an electron into the oxide, as happens where the barrier is low. ", "notes": ["With the defect, C277 lies 2.0 Å from the site of O105, on which it was put.", "No value is given where the hole and its periodic images pull an empty level of the oxide down to the Fermi level, and so draw electrons from the metal, which sudden photoemission need not do. That is so in r²SCAN, LAK and PBEsol for Hf137 in the clean stack and Hf140 in the clean stack.", "A hole within 3.5 Å of the metal can take much of an electron from it. Its value is then that of this well-screened state, which lies up to about 1 eV under the poorly screened one, may hold only part of the line's intensity, and doesn't count in a mean line. That is so in r²SCAN, LAK and PBEsol for Hf258 in the clean stack, Hf115 in the clean stack and Hf115 with the defect.", "With spin, our DFT code's r²SCAN gives some of the clean stack's atoms moments of up to 0.7 μB, which these runs lack."], "conventions": "A shift is positive where the binding energy is higher, and counts from a layer's mean line in the clean stack: C 1s and Ti 2p from that of the electrode and Hf 4f and O 1s from that of the monoclinic HfO₂(001). A mean line is that of the layer's regular inner atoms, with their mean initial state and the mean screening of up to three of them. In the oxide they are those 3 to 5.5 Å from the metal, which screens them more than it would a thick film, and so unevenly that this zero is uncertain by a few tenths of an eV. A shift's initial-state part is that of the core's Kohn–Sham level in the ground state, and its final-state part is the rest, which comes from how the hole is screened. Each binding energy is calculated as a difference from the same line in a gas, and put on an absolute scale by the measured C 1s at 290.91 eV in CH₄ (as given in Huang, J. Chem. Theory Comput., 20, 7990, 2024), Ti 2p₃/₂ at 465.4 eV in TiCl₄ (as given in Kahk, Faraday Discuss., 236, 364, 2022) and O 1s at 539.9 eV in H₂O (as given in Huang, J. Chem. Theory Comput., 20, 7990, 2024). A shift uses no measured value. Bader charges are our DFT code's, in r²SCAN, without the hole. Atoms keep their numbers in the clean stack. A depth counts from the plane that divides two layers, which an interface's own atoms can lie on either side of. Added atoms follow the last. A change is an atom's binding energy with the defect, less its own in the clean stack. Places in Å count from the defect's centre, with z across the layers.", "mean_lines_of_the_clean_stack": [{"line": "Ti 2p", "layer": "electrode", "inner_atoms": 10, "of_which_a_hole_counts_in_the_mean": 1, "shift_eV": "the zero", "Ti 2p₃/₂ binding energy from the Fermi level, eV": {"r²SCAN": 454.18, "LAK": 454.11, "PBEsol": 454.59}, "standard_deviation_of_their_initial_state_shifts_in_PBEsol_eV": 0.14}, {"line": "C 1s", "layer": "electrode", "inner_atoms": 16, "of_which_a_hole_counts_in_the_mean": 1, "shift_eV": "the zero", "C 1s binding energy from the Fermi level, eV": {"r²SCAN": 281.98, "LAK": 282.0, "PBEsol": 282.34}, "standard_deviation_of_their_initial_state_shifts_in_PBEsol_eV": 0.04}, {"line": "Hf 4f", "layer": "monoclinic HfO₂(001)", "inner_atoms": 15, "of_which_a_hole_counts_in_the_mean": 0, "shift_eV": "the zero", "standard_deviation_of_their_initial_state_shifts_in_PBEsol_eV": 0.2}, {"line": "O 1s", "layer": "monoclinic HfO₂(001)", "inner_atoms": 40, "of_which_a_hole_counts_in_the_mean": 3, "shift_eV": "the zero", "O 1s binding energy from the Fermi level, eV": {"r²SCAN": 531.75, "LAK": 531.73, "PBEsol": 531.76}, "standard_deviation_of_their_initial_state_shifts_in_PBEsol_eV": 0.21, "part of the line that is screening by the other layers, in the continuum model, eV": -0.27}], "the_same_atoms_in_the_clean_stack": [{"atom": "Hf115", "place": "3.1 Å into the monoclinic HfO₂(001) from the electrode's outer plane at interface 1", "bonds_angstrom": {"O105": 2.004, "O121": 2.039, "O100": 2.065, "O135": 2.13, "O130": 2.175, "O124": 2.176}, "bader_charge": 2.65, "Hf 4f binding energy from the Fermi level, less that of gaseous HfF₄ from the vacuum, eV": {"r²SCAN": -8.39, "LAK": -8.23, "PBEsol": -8.41}, "its_gain_of_electrons_with_the_hole_in_r²SCAN": 0.7}, {"atom": "Ti95", "place": "in the electrode's outer plane at interface 1", "bonds_angstrom": {"O105": 1.96, "C80": 2.14, "Al93": 2.648, "Al94": 2.735, "Al87": 2.911, "Al96": 3.109}, "bader_charge": 1.27, "Ti 2p shift, eV": {"r²SCAN": 0.45, "LAK": 0.49, "PBEsol": 0.4}, "parts_of_PBEsol's_shift_eV": {"initial_state": 0.5, "final_state": -0.1}, "Ti 2p₃/₂ binding energy from the Fermi level, eV": {"r²SCAN": 454.63, "LAK": 454.61, "PBEsol": 454.98}}, {"atom": "O101", "place": "1.9 Å into the monoclinic HfO₂(001) from the electrode's outer plane at interface 1", "bonds_angstrom": {"Hf111": 1.941, "Ti81": 2.022, "Hf116": 2.151}, "bond_angles_degrees": [96, 123, 138], "bader_charge": -1.33, "O 1s shift, eV": {"r²SCAN": -0.8, "LAK": -0.85, "PBEsol": -0.67}, "parts_of_PBEsol's_shift_eV": {"initial_state": -0.16, "final_state": -0.51}, "O 1s binding energy from the Fermi level, eV": {"r²SCAN": 530.95, "LAK": 530.88, "PBEsol": 531.09}, "its_gain_of_electrons_with_the_hole_in_r²SCAN": -0.01}], "with_the_defect": [{"place": "1.5 Å outside the electrode's outer plane at interface 1", "new_bonds_angstrom": {"Ti81–C277": 2.59, "Al87–C277": 2.01, "Ti95–C277": 2.19, "Hf111–O135": 2.54, "Hf111–C277": 2.11, "Hf115–C277": 2.2}, "broken_bonds_angstrom": {"Al87–Hf111": 3.72}, "atoms_with_a_hole": [{"atom": "C277", "which": "added", "place": "1.5 Å outside the electrode's outer plane at interface 1", "bonds_angstrom": {"Al87": 2.007, "Hf111": 2.108, "Ti95": 2.194, "Hf115": 2.197, "Ti81": 2.59}, "bader_charge": -2.3, "C 1s shift, eV": {"r²SCAN": 0.25, "LAK": 0.17, "PBEsol": 0.24}, "parts_of_PBEsol's_shift_eV": {"initial_state": 0.3, "final_state": -0.06}, "C 1s binding energy from the Fermi level, eV": {"r²SCAN": 282.24, "LAK": 282.17, "PBEsol": 282.59}}, {"atom": "Hf115", "which": "bonded to the added C", "place": "2.7 Å into the monoclinic HfO₂(001) from the electrode's outer plane at interface 1", "bonds_angstrom": {"O121": 2.072, "O100": 2.141, "O124": 2.173, "O135": 2.177, "C277": 2.197, "O130": 2.723}, "bader_charge": 2.27, "Hf 4f binding energy from the Fermi level, less that of gaseous HfF₄ from the vacuum, eV": {"r²SCAN": -9.13, "LAK": -9.0, "PBEsol": -9.04}, "its_gain_of_electrons_with_the_hole_in_r²SCAN": 0.44, "change_eV": {"r²SCAN": -0.74, "LAK": -0.77, "PBEsol": -0.63}, "parts_of_PBEsol's_change_eV": {"initial_state": -0.46, "final_state": -0.17}}, {"atom": "Ti95", "which": "bonded to the added C", "place": "in the electrode's outer plane at interface 1", "bonds_angstrom": {"C277": 2.194, "C80": 2.208, "Al93": 2.64, "Al94": 2.863, "Al96": 2.928, "Hf109": 3.229}, "bader_charge": 1.08, "Ti 2p shift, eV": {"r²SCAN": 0.23, "LAK": 0.25, "PBEsol": 0.19}, "parts_of_PBEsol's_shift_eV": {"initial_state": 0.23, "final_state": -0.04}, "Ti 2p₃/₂ binding energy from the Fermi level, eV": {"r²SCAN": 454.4, "LAK": 454.36, "PBEsol": 454.78}, "change_eV": {"r²SCAN": -0.23, "LAK": -0.24, "PBEsol": -0.21}, "parts_of_PBEsol's_change_eV": {"initial_state": -0.28, "final_state": 0.07}}, {"atom": "O101", "which": "3.2 Å from the defect's centre", "place": "1.9 Å into the monoclinic HfO₂(001) from the electrode's outer plane at interface 1", "bonds_angstrom": {"Ti81": 1.994, "Hf111": 2.001, "Hf116": 2.21}, "bond_angles_degrees": [95, 119, 143], "bader_charge": -1.35, "O 1s shift, eV": {"r²SCAN": -1.11, "LAK": -1.16, "PBEsol": -1.0}, "parts_of_PBEsol's_shift_eV": {"initial_state": -0.45, "final_state": -0.55}, "O 1s binding energy from the Fermi level, eV": {"r²SCAN": 530.63, "LAK": 530.56, "PBEsol": 530.76}, "its_gain_of_electrons_with_the_hole_in_r²SCAN": 0.0, "change_eV": {"r²SCAN": -0.32, "LAK": -0.32, "PBEsol": -0.32}, "parts_of_PBEsol's_change_eV": {"initial_state": -0.29, "final_state": -0.03}}], "near_atoms_angstrom": {"C277": [0.0, 0.0, 0.0], "Al87": [-1.08, -0.8, -1.49], "Hf111": [-0.59, 1.36, 1.5], "Ti95": [1.72, -0.42, -1.29], "Hf115": [0.53, -1.71, 1.27], "Ti81": [-0.86, 2.03, -1.36], "O135": [0.16, -0.51, 3.05], "O101": [-1.26, 2.88, 0.4], "O121": [-1.39, -2.19, 1.88], "O120": [1.03, 2.33, 2.02], "Al93": [1.81, 2.18, -1.77], "O126": [-2.23, 0.64, 2.55], "O100": [0.61, -3.57, 0.2], "Ti67": [0.27, 0.68, -3.58], "O124": [2.39, -1.72, 2.4], "O97": [-3.63, -1.11, 0.37], "C80": [1.75, -0.68, -3.48]}, "PBEsol's initial-state changes of the near atoms' lines, with no hole, eV": {"Al87 2p": -0.13, "Hf111 4f": -0.97, "Ti95 2p": -0.28, "Hf115 4f": -0.46, "Ti81 2p": 0.34, "O135 1s": 0.04, "O101 1s": -0.29, "O121 1s": -0.13, "O120 1s": -0.29, "Al93 2p": -0.19, "O126 1s": -0.17, "O100 1s": -0.02, "Ti67 2p": -0.05, "O124 1s": 0.15, "O97 1s": -0.06, "C80 1s": 0.03}}], "agreement_of_the_functionals_on_the_changes": {"margin": 0.1, "all methods": {"on_each_atom's_sign": {"agree": 3, "disagree": 0}, "on_each_pair's_order": {"agree": 2, "disagree": 0, "too_close_to_tell": 1}}, "LAK against r²SCAN": {"on_each_atom's_sign": {"agree": 3, "disagree": 0}, "on_each_pair's_order": {"agree": 2, "disagree": 0, "too_close_to_tell": 1}, "mean_difference": -0.0133, "mean_absolute_difference_as_percent_of_the_mean_size": 3.1, "mean_absolute_difference_in_changes_between_atoms_as_percent_of_their_mean_size": 5.9}, "PBEsol against r²SCAN": {"on_each_atom's_sign": {"agree": 3, "disagree": 0}, "on_each_pair's_order": {"agree": 2, "disagree": 0, "too_close_to_tell": 1}, "mean_difference": 0.0433, "mean_absolute_difference_as_percent_of_the_mean_size": 10.1, "mean_absolute_difference_in_changes_between_atoms_as_percent_of_their_mean_size": 21.6}}, "median minutes for one hole on 32 CPUs, with each functional starting from the last one's orbitals": {"PBEsol": 25.7, "r²SCAN": 15.2, "LAK": 13.9}, "run_times": ["single points of the ground state in VASP, in PBEsol, then r²SCAN, then LAK, 2 runs (276 atoms): 2,286 to 4,278 s each on 32 vCPUs (AMD EPYC, Intel Xeon).", "single points with a core hole in VASP, in PBEsol, then r²SCAN, then LAK, 15 runs (276 atoms): 2,118 to 8,009 s each on 32 vCPUs (AMD EPYC, Intel Xeon)."]}